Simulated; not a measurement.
{"film": "amorphous InGaZnO₄ (cooled at 270 K/ps)", "defect": "two H in an oxygen vacancy", "method": "Plane-wave PAW DFT in VASP 6.6.1, with the potentials In_d, Ga_d_GW, Zn, O and H, at 450 eV, in a periodic amorphous cell of about 72 metal atoms, made self-consistent at the one k-point (¼, ¼, ¼). Each run begins with a rough one in PBEsol, which in a charged cell gives a BRMIX warning, as it starts from neutral atoms. Every run is a single point at a structure that r²SCAN relaxed in our DFT code, in a cell that a learned potential had quenched. A defect's structure is a minimum from a search about one site. It needn't be the lowest there, nor its charge the stable one. The cell has one defect for about 100 O, and a uniform background cancels any charge. Its O are matched to the perfect film's by the least movement, which also names any vacant site, and a distance from the defect is from the nearest of that site and its H. r²SCAN and LAK are meta-GGAs, and HSE06 is a screened hybrid. A quadrupole coupling, as NMR sees it, is C_Q = eQV_zz/h, where V_zz is the largest principal value in size of the electric field gradient at the nucleus, with the atoms at rest and no spin. η is that tensor's asymmetry, from 0 to 1, and near 1 the sign of C_Q means little. Q is 2.85783 for ²H, −25.58 for ¹⁷O, 772 for ¹¹⁵In, 107 for ⁷¹Ga and 122 for ⁶⁷Zn, in mb (Pyykkö, Mol. Phys. 116, 1328, 2018), the last good to 8%. The cores are frozen, so their polarisation is left out. The atoms described are any H, any hydroxyl's O, the nearest metal to any H on metal and, where electrons are trapped, the nearby metal or pair of metals whose spheres gain most s electrons in r²SCAN. Beside an H, those must also match the metals that hold the electrons in our DFT code. If that leaves no O or no metal, the most changed one is added, which is that within 4 Å whose 1s level the defect moves most, up or down. In, Ga and Zn count as bonded to O within 2.65, 2.35 and 2.5 Å, and to H within 2.45, 2.2 and 2.25, and H to O within 1.3. Sites with no such form, which can be most of them, give no value. Two sites that lead to one form count once, and a quantity is over those that have it in all its methods.", "film's_making": "The film is modelled by 8 cubic, periodic and stoichiometric cells of 168 atoms, with no surface and no hydrogen of their own. A learned potential cooled each from a melt, at 270 K/ps from 1,900 to 700 K, at no pressure. r²SCAN relaxed the cells to zero pressure, though a cube keeps a shear stress of about 1 GPa, and aged them: it put a vacancy (neutral, and +2) or a proton at each O, or a hydride beside each metal atom, relaxed, undid that and relaxed again, and kept any form that was over 0.04 eV lower with no O–O or metal–metal bond. A wider search can still find lower ones. A sputtered or ALD film isn't made so, and its structure may differ.", "known_errors": "Against PySCF's r²SCAN with all electrons in 11 small molecules, the gradients at In, Ga and Zn were on average 10 to 12% too small with the usual potentials, and 2 to 4% with semicore ones, which free the next s and p shells. With either they were about 4% too small at O, and 3% too large at H. In four cells of amorphous InGaZnO₄, semicore potentials raised In's by 10%, Ga's by 9% and Zn's by 4%. No value here is corrected for that. In five defects' cells with the usual potentials, a cutoff of 600 eV or four k-points moved an element's in r²SCAN by under 1% on average. No larger cell was tried, and no second code has repeated a film.", "lab_check": "Against seven measured couplings of Zn, Ga and O in crystalline oxides and hydroxides, r²SCAN's median miss was 20%, which misses our bar of 15%, LAK's 20% and HSE06's 18%. r²SCAN's were 20 to 26% too small at three Ga, 43% at the one Zn, and up to 17% too large at three O. With semicore potentials, which we tried afterwards, its median miss was 18%. We found none at In or H, or in a film.", "summary_of": "Quadrupole couplings", "density_g/cm³": 5.75, "cells": 8, "the size of ²H's C_Q at a hydroxyl's H at charge +2, in MHz": {"values": 8, "how_many_of_those_are_of_a_form_that": {"leaves a lasting rearrangement of the film": 2}, "mean": {"r²SCAN": 0.251, "LAK": 0.251, "HSE06": 0.252}, "standard_deviation": {"r²SCAN": 0.019, "LAK": 0.02, "HSE06": 0.019}, "least": {"r²SCAN": 0.22, "LAK": 0.219, "HSE06": 0.221}, "most": {"r²SCAN": 0.267, "LAK": 0.267, "HSE06": 0.268}}, "the size of ²H's C_Q at an H on metal at charge +2, in MHz": {"values": 8, "how_many_of_those_are_of_a_form_that": {"leaves a lasting rearrangement of the film": 2}, "mean": {"r²SCAN": 0.071, "LAK": 0.074, "HSE06": 0.073}, "standard_deviation": {"r²SCAN": 0.011, "LAK": 0.012, "HSE06": 0.011}, "least": {"r²SCAN": 0.053, "LAK": 0.054, "HSE06": 0.054}, "most": {"r²SCAN": 0.086, "LAK": 0.09, "HSE06": 0.088}}, "the size of ²H's C_Q at an H on metal at charge 0, in MHz": {"values": 16, "how_many_of_those_are_of_a_form_that": {"leaves a lasting rearrangement of the film": 8}, "mean": {"r²SCAN": 0.069, "LAK": 0.072, "HSE06": 0.071}, "standard_deviation": {"r²SCAN": 0.015, "LAK": 0.016, "HSE06": 0.015}, "least": {"r²SCAN": 0.037, "LAK": 0.038, "HSE06": 0.04}, "most": {"r²SCAN": 0.102, "LAK": 0.105, "HSE06": 0.105}, "mean_by_the_atom's_neighbours,_or_for_a_hydroxyl's_H_by_its_O's": {"GaZn (4 values)": {"r²SCAN": 0.072, "LAK": 0.075, "HSE06": 0.075}, "InGa (3 values)": {"r²SCAN": 0.076, "LAK": 0.078, "HSE06": 0.079}}}, "the size of ¹⁷O's C_Q at a hydroxyl's O at charge +2, in MHz": {"values": 8, "how_many_of_those_are_of_a_form_that": {"leaves a lasting rearrangement of the film": 2}, "mean": {"r²SCAN": 5.38, "LAK": 5.6, "HSE06": 5.42}, "standard_deviation": {"r²SCAN": 0.75, "LAK": 0.66, "HSE06": 0.77}, "least": {"r²SCAN": 4.12, "LAK": 4.47, "HSE06": 4.13}, "most": {"r²SCAN": 6.17, "LAK": 6.37, "HSE06": 6.23}}, "the size of ¹⁷O's C_Q at the most changed O within 4 Å at charge 0, in MHz": {"values": 8, "how_many_of_those_are_of_a_form_that": {"leaves a lasting rearrangement of the film": 4}, "mean": {"r²SCAN": 3.75, "LAK": 3.51, "HSE06": 3.89}, "standard_deviation": {"r²SCAN": 2.19, "LAK": 2.05, "HSE06": 2.27}, "least": {"r²SCAN": 0.87, "LAK": 0.74, "HSE06": 1.01}, "most": {"r²SCAN": 6.8, "LAK": 6.33, "HSE06": 7.07}}, "the size of ⁶⁷Zn's C_Q at the nearest metal to an H on metal at charge 0, in MHz": {"values": 5, "how_many_of_those_are_of_a_form_that": {"leaves a lasting rearrangement of the film": 2}, "mean": {"r²SCAN": 19.6, "LAK": 19.9, "HSE06": 20.2}, "standard_deviation": {"r²SCAN": 3.9, "LAK": 3.9, "HSE06": 3.9}, "least": {"r²SCAN": 13.4, "LAK": 13.6, "HSE06": 14.0}, "most": {"r²SCAN": 23.1, "LAK": 23.5, "HSE06": 24.1}}, "the size of ⁷¹Ga's C_Q at the nearest metal to an H on metal at charge +2, in MHz": {"values": 5, "how_many_of_those_are_of_a_form_that": {"leaves a lasting rearrangement of the film": 1}, "mean": {"r²SCAN": 17.9, "LAK": 17.9, "HSE06": 18.6}, "standard_deviation": {"r²SCAN": 6.6, "LAK": 6.5, "HSE06": 6.6}, "least": {"r²SCAN": 9.9, "LAK": 10.0, "HSE06": 10.7}, "most": {"r²SCAN": 27.9, "LAK": 27.5, "HSE06": 28.7}}, "the size of ⁷¹Ga's C_Q at the nearest metal to an H on metal at charge 0, in MHz": {"values": 8, "how_many_of_those_are_of_a_form_that": {"leaves a lasting rearrangement of the film": 4}, "mean": {"r²SCAN": 21.5, "LAK": 21.5, "HSE06": 22.2}, "standard_deviation": {"r²SCAN": 11.6, "LAK": 11.6, "HSE06": 11.8}, "least": {"r²SCAN": 5.7, "LAK": 5.5, "HSE06": 5.9}, "most": {"r²SCAN": 40.6, "LAK": 40.2, "HSE06": 41.8}}}